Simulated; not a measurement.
{"formula": "Ca2RhIrSb2", "space_group": "Ibam", "property": "electric field gradients and quadrupole couplings", "method": {"name": "r²SCAN", "program": "dft", "known_error": "These runs use the DFT code's usual PAW data, as the ground state did."}, "notes": ["The gradients are for atoms at rest. Vzz is the tensor's principal value of largest size. A coupling is the size of eQVzz/h, for the isotope's tabulated quadrupole moment Q (Stone, IAEA, INDC(NDS)-0833, 2021).", "Spin–orbit coupling is left out, which can move the gradients at and beside Ir and Sb. In our tests it moved some heavy elements' by next to nothing, and Bi's in Bi₂Se₃ by over half.", "The gradients are those of the magnetic state, whose order, uneven filling of the orbitals or slight distortion can give a site a gradient or an asymmetry that the structure's symmetry forbids. Where it makes a site's atoms differ, the largest is given. An NQR line leaves out the hyperfine field of that order, which would split it."], "caution": "Some of these results are doubtful; see the notes after them.", "structure": {"cell": {"a": 6.144, "b": 14.361, "c": 6.172}, "sites": [["Ca", "8j", 0.247, 0.3444, 0], ["Rh", "4a", 0, 0, 0.25], ["Ir", "4b", 0.5, 0, 0.25], ["Sb", "8j", 0.2474, 0.1099, 0]], "relaxed_in": "r²SCAN", "starting_structure": "a calculated one from the Alexandria database"}, "values": {"sites": {"Ca": {"Vzz_1e21_V_per_m2": -1.19, "asymmetry": 0.06, "isotope": "43Ca", "quadrupole_coupling_size_MHz": 1.17, "highest_NQR_line_MHz": 0.251}, "Rh": {"Vzz_1e21_V_per_m2": 3.1, "asymmetry": 0.79}, "Ir": {"Vzz_1e21_V_per_m2": -10.7, "asymmetry": 0.36, "Vzz_axis": "along b", "isotope": "191Ir", "quadrupole_coupling_size_MHz": 212, "highest_NQR_line_MHz": 108}, "Sb": {"Vzz_1e21_V_per_m2": -10.6, "asymmetry": 0.1, "isotope": "121Sb", "quadrupole_coupling_size_MHz": 139, "highest_NQR_line_MHz": 41.7}}}, "ground_state": {"method": "r²SCAN", "program": "dft", "energy_above_hull_meV_per_atom": 88, "magnetic_order": "antiferromagnetic", "kind_of_order_is_decided_in_this_method": false}, "notes_on_the_results": {"notes": ["By Löwdin's projections in the DFT code, Ir's d orbitals hold 8.18 electrons, and dxy + dx²−y² − (dxz + dyz)/2 − dz² is −0.10, with z along the axis of Vzz. These counts move charge from anions to cations, so they compare only between sites with like neighbours, and to about 0.03 electron. A positive imbalance makes Vzz more positive, but uneven p orbitals, which aren't counted, often outweigh it.", "The gradient at Ir is less sure than the known error says.", "At Ca, Rh and Sb, a coarser mesh of k-points may change the gradient by up to a quarter, or by 0.04 × 10²¹ V/m² where it is small.", "The remaining notes are on the crystal's structure and ground state.", "The magnetic order is undecided, since the lowest states are too close to rank with confidence. DFT often gives a metal weak moments that the real one lacks, so this one's may not be real."]}, "run_times": {"this_property": ["r²SCAN single point with electric field gradients (24 atoms, 432 k-points, spin-polarised): 11 min on 16 vCPUs (Intel Xeon).", "r²SCAN single point with electric field gradients on a coarser k-mesh as a check (24 atoms, 192 k-points, spin-polarised): 4.6 min on 16 vCPUs (Intel Xeon).", "r²SCAN single point (24 atoms, 240 k-points, spin-polarised): 2.7 min on 16 vCPUs (AMD EPYC).", "Together these used 4.8 vCPU-hours."]}}